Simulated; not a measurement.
{"formula": "Pb2InNpCl8", "space_group": "P2/m", "property": "band gap", "method": {"name": "HSE06, without phonons or spin–orbit coupling", "program": "dft", "known_error": "We have no test on such magnets, and in our tests on four magnetic dioxides of actinides HSE06 missed the measured gap by 0.3 eV on average."}, "notes": ["The least direct gap is taken within one spin.", "Spin–orbit coupling, which is left out, splits a partly filled f shell, and may change this gap markedly.", "Coordinates of k are in the reciprocal axes of the conventional cell.", "The remaining notes are on the crystal's structure and ground state.", "A partly filled 5f shell has several states in r²SCAN, and a calculation can end in one that is up to 0.1 eV per atom above the lowest, with another gap and another ranking of the magnetic orders.", "The ground state's moments on neptunium are the spins alone, without the orbital moments that spin–orbit coupling brings. The real moments on neptunium, and their order, may be quite different, or they may vanish.", "r²SCAN puts the filled 5f levels of neptunium too high and the empty ones too low, so the real gap may be much wider than r²SCAN's, as it was by 1.5 to 2 eV in our tests of three dioxides.", "r²SCAN+rVV10 can choose the wrong magnetic order, or give one to a crystal that really has none."], "caution": "The crystal's structure or ground state is in some doubt; see the notes after the results.", "values": {"band_gap_eV": 2.99, "gap_type": "indirect", "valence_top_at": "zone-boundary point k = (0, 0.5, 0)", "conduction_bottom_at": "zone-boundary point k = (0.5, 0, 0)", "least_direct_gap_eV": 3.02, "least_direct_gap_at": "zone-boundary point k = (0.5, 0, 0)", "band_gap_with_spin_orbit_eV": null}, "structure": {"cell": {"a": 6.75, "b": 8.932, "c": 6.303, "beta": 90.3}, "sites": [["Pb", "2i", 0, 0.2453, 0], ["In", "1g", 0.5, 0, 0.5], ["Np", "1h", 0.5, 0.5, 0.5], ["Cl", "2m", 0.2425, 0, 0.896], ["Cl", "2n", 0.266, 0.5, 0.8607], ["Cl", "4o", 0.2448, 0.2782, 0.3754]], "relaxed_in": "r²SCAN+rVV10", "starting_structure": "a calculated one from the Alexandria database"}, "ground_state": {"method": "r²SCAN+rVV10", "program": "dft", "energy_above_hull_meV_per_atom": 101, "band_gap_eV": 1.77, "band_gap_with_spin_orbit_eV": 1.05, "magnetic_order": "ferromagnetic", "kind_of_order_is_decided_in_this_method": false}, "notes_on_the_results": {"notes": ["Both edges belong to the majority spin.", "HSE06 with spin–orbit coupling isn't set up here for magnets. The change that the coupling makes in r²SCAN+rVV10 would leave a gap of 2.27 eV, but what it does to this partly filled shell there needn't hold in HSE06.", "The remaining notes are on the crystal's structure and ground state.", "The magnetic order is undecided, since the states that were compared may fill their orbitals differently."]}, "run_times": {"this_property": ["HSE06 single point with band energies, 2 runs (12 atoms, 24 k-points, bands at 5 k-points, spin-polarised): 2.9 to 7.0 min each on 16 vCPUs.", "PBEsol+U single point, 2 runs (12 atoms, 8 k-points, spin-polarised): 10 to 29 s each on 4 vCPUs (AMD EPYC).", "PBEsol+U search for the lowest filling of the orbitals (12 atoms, 8 k-points, spin-polarised, light settings): 18 s on 4 vCPUs (AMD EPYC).", "Together these used 2.7 vCPU-hours."]}}